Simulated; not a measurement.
{"formula": "SnIrS4", "space_group": "C2/m", "property": "plasma frequency and Fermi velocity", "method": {"name": "r²SCAN+rVV10", "program": "The DFT code and BoltzTraP2 26.3.1", "known_error": "In our tests on 28 metals, its plasma frequencies missed the measured ones by 13% in the median and were mostly too high, most of all in the magnets Fe and FeSn, at 1.7 and 2.6 times the measured."}, "notes": ["BoltzTraP2 interpolated the bands from 10455 irreducible k-points. The sums over the Fermi surface are at 300 K, without spin–orbit coupling. The plasma frequency is Drude's, unscreened. All electrons are taken to have one mean free path λ, which isn't calculated. Correlations that make electrons heavier are left out.", "These are the figures of the magnetic order that is given, and can change much with that order."], "caution": "The crystal's structure or ground state is in some doubt; see the notes after the results.", "structure": {"cell": {"a": 11.03, "b": 3.579, "c": 6.31, "beta": 101.22}, "sites": [["Sn", "2a", 0, 0, 0], ["Ir", "2d", 0, 0.5, 0.5], ["S", "4i", 0.1174, 0, 0.3923], ["S", "4i", 0.3732, 0, 0.1543]], "relaxed_in": "r²SCAN+rVV10", "starting_structure": "a calculated one from the Alexandria database"}, "values": {"plasma_frequency_eV": 2.39, "rms_fermi_velocity_1e5_m_per_s": 2.31, "resistivity_times_mean_free_path_1e-16_ohm_m2": 22.1, "lowest_plasma_frequency_eV": 1.42, "highest_plasma_frequency_eV": 3.13, "resistivity_times_mean_free_path_along_best_axis_1e-16_ohm_m2": 13.8, "resistivity_times_mean_free_path_along_worst_axis_1e-16_ohm_m2": 60.0, "spin_polarisation_of_current_percent": -16}, "ground_state": {"method": "r²SCAN+rVV10", "program": "dft", "energy_above_hull_meV_per_atom": 92, "magnetic_order": "ferromagnetic", "kind_of_order_is_decided_in_this_method": false}, "notes_on_the_results": {"notes": ["The plasma frequency is 3.13 eV along b, 2.31 at 17° from c and 1.42 at 17° from the normal to the bc plane, with a root mean square of 2.39.", "The resistivity times λ is 13.8 × 10⁻¹⁶ Ω m² along b, 21.4 at 17° from c and 60.0 at 17° from the normal to the bc plane, with a harmonic mean of 22.1.", "The mean plasma frequency is 1.55 eV for the majority spin and 1.82 eV for the minority spin, which add in squares. In these sums the two spins have 0.41 and 0.42 states per eV and atom, with root-mean-square velocities of 2.15 and 2.47 × 10⁵ m/s. With one relaxation time, the current's spin polarisation is 16%, in favour of the minority spin.", "The remaining notes are on the crystal's structure and ground state.", "DFT often gives a metal weak moments that the real one lacks, so this one's may not be real.", "The moments vanish in a run with spin–orbit coupling, so the magnetic order that is given may exist only without it."]}, "run_times": {"this_property": ["r²SCAN+rVV10 single point with band energies, 21 runs (6 atoms, 784 k-points, spin-polarised): from 12 s (bands at 320 k-points) to 60 s (bands at 1,162 k-points) on 16 vCPUs, summing to 11 min.", "BoltzTraP2, band interpolation and Boltzmann transport, 3 runs (6 atoms, 7 bands): from 5 s (181 irreducible k-points) to 10 s (1,352 irreducible k-points) on 4 vCPUs (AMD EPYC), summing to 20 s.", "BoltzTraP2, band interpolation and Boltzmann transport, 2 runs (6 atoms, 7 bands): 36 s (3,793 irreducible k-points) and 4.6 min (10,455 irreducible k-points) on 32 vCPUs.", "Together these used 5.7 vCPU-hours."]}}